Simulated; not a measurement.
{"series": "Loss of C2H4 from MF4(C2H4) as a neutral molecule, in the gas", "what_changes": "the central atom, M", "about": "These values are gathered from the members' own records, and the series may have further members that aren't given here. A pair of members is compared in the methods that have both. The methods disagree on it if two put it in opposite orders, each by more than any stated margin, and it's otherwise too close to tell if one is within that margin. Signs are counted likewise. A percentage is null where the mean size is within the margin. Agreement between methods doesn't show that they're right.", "quantities": [{"quantity": "the reaction's enthalpy at 298 K, in kJ/mol", "methods_and_checks": ["Single points, in Gaussian bases, on PBE0-D3(BJ) structures, with shared vibrational and spin–orbit terms. CCSD(T) is in a triple-zeta basis, with MP2's correction to quadruple zeta. A member may never have been made. The check that follows covers only the members that are marked as within it. On 25 measured binding enthalpies of neutral ligands (mostly CO on transition metals, and amines and ethers on group 13), ωB97M-V is off by a mean of 13 kJ/mol (12%), and misses the marks that were set beforehand."], "members": [{"member": "TiF4(C2H4)", "note": "In the lowest form found, C2H4 is only loosely held, over 1.3 times the sum of the covalent radii from the centre.", "ωB97M-V": 13.8, "PBE0-D3(BJ)": 13.1, "r²SCAN-D4": 15.1, "ωB97M(2)": 13.3, "CCSD(T)": 15.0}, {"member": "ZrF4(C2H4)", "ωB97M-V": 30.9, "PBE0-D3(BJ)": 28.1, "r²SCAN-D4": 30.8, "ωB97M(2)": 30.3, "CCSD(T)": 30.3}, {"member": "HfF4(C2H4)", "ωB97M-V": 33.0, "PBE0-D3(BJ)": 29.4, "r²SCAN-D4": 32.3, "ωB97M(2)": 33.2, "CCSD(T)": 29.8}, {"member": "SiF4(C2H4)", "note": "In the lowest form found, C2H4 is only loosely held, over 1.3 times the sum of the covalent radii from the centre.", "ωB97M-V": 5.4, "PBE0-D3(BJ)": 5.5, "r²SCAN-D4": 6.7, "ωB97M(2)": 4.1, "CCSD(T)": 3.9}, {"member": "GeF4(C2H4)", "note": "In the lowest form found, C2H4 is only loosely held, over 1.3 times the sum of the covalent radii from the centre.", "ωB97M-V": 9.7, "PBE0-D3(BJ)": 8.8, "r²SCAN-D4": 11.1, "ωB97M(2)": 7.8, "CCSD(T)": 7.5}, {"member": "SnF4(C2H4)", "note": "In the lowest form found, C2H4 is only loosely held, over 1.3 times the sum of the covalent radii from the centre.", "ωB97M-V": 34.0, "PBE0-D3(BJ)": 33.7, "r²SCAN-D4": 39.2, "ωB97M(2)": 31.2, "CCSD(T)": 28.5}], "agreement": {"margin": 4.0, "all methods": {"on_each_member's_sign": {"agree": 5, "disagree": 0, "too_close_to_tell": 1}, "on_each_pair's_order": {"agree": 10, "disagree": 0, "too_close_to_tell": 5}}, "PBE0-D3(BJ) against ωB97M-V": {"on_each_member's_sign": {"agree": 6, "disagree": 0}, "on_each_pair's_order": {"agree": 11, "disagree": 0, "too_close_to_tell": 4}, "mean_difference": -1.37, "mean_absolute_difference_as_percent_of_the_mean_size": 6.6, "mean_absolute_difference_in_changes_between_members_as_percent_of_their_mean_size": 11.4}, "r²SCAN-D4 against ωB97M-V": {"on_each_member's_sign": {"agree": 6, "disagree": 0}, "on_each_pair's_order": {"agree": 11, "disagree": 0, "too_close_to_tell": 4}, "mean_difference": 1.4, "mean_absolute_difference_as_percent_of_the_mean_size": 7.9, "mean_absolute_difference_in_changes_between_members_as_percent_of_their_mean_size": 14.8}, "ωB97M(2) against ωB97M-V": {"on_each_member's_sign": {"agree": 6, "disagree": 0}, "on_each_pair's_order": {"agree": 11, "disagree": 0, "too_close_to_tell": 4}, "mean_difference": -1.15, "mean_absolute_difference_as_percent_of_the_mean_size": 5.8, "mean_absolute_difference_in_changes_between_members_as_percent_of_their_mean_size": 8.7}, "CCSD(T) against ωB97M-V": {"on_each_member's_sign": {"agree": 5, "disagree": 0, "too_close_to_tell": 1}, "on_each_pair's_order": {"agree": 11, "disagree": 0, "too_close_to_tell": 4}, "mean_difference": -1.97, "mean_absolute_difference_as_percent_of_the_mean_size": 11.2, "mean_absolute_difference_in_changes_between_members_as_percent_of_their_mean_size": 18.3}}}]}